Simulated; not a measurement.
{"formula": "Li4MnTaO6", "space_group": "C2", "property": "magnetic ground state among collinear orders", "method": {"name": "r²SCAN+U (U = 1.7 eV on Mn)", "program": "dft", "known_error": "On oxides and halides with a U in our tests, it told rightly whether a magnet has a net moment or is an antiferromagnet in 158 of 184, missed measured ordered moments by 0.3 μB on average, and gave an order to 10 of 11 that really have none. Its competing phases and elements may have used any of our builds. Put on one zero, their energies agreed within 0.13 meV per atom in nine of ten, but about one magnetic run in fifty ended in another state."}, "notes": ["The moments are spins alone, and a site's is that within a sphere whose radius is about 0.4 of its atom's shortest bond.", "A label such as O1 counts that element's sites, in the structure's order.", "The values with spin–orbit coupling rest on a further run, with no atom moved and the spins started along c. All the others leave it out.", "In our tests on oxides, the gap in r²SCAN with a U missed measured ones by 0.5 eV on average, and was about as often too wide as too narrow."], "caution": "Some of these results are doubtful; see the notes after them.", "values": {"magnetic_order": "ferromagnetic", "kind_of_order_is_decided_in_this_method": false, "net_moment_μB_per_formula_unit": 4.0, "magnetisation_T": 0.42, "site_moments_μB": {"Mn": 3.31, "O1": 0.03, "O2": 0.05}, "with_spin_orbit": {"sizes_of_spin_moments_μB": {"Mn": 3.31}, "net_spin_moment_μB_per_formula_unit": 4.0}, "without_it_on_the_same_k_points": {"sizes_of_spin_moments_μB": {"Mn": 3.31}, "net_spin_moment_μB_per_formula_unit": 4.0}, "list_of_orders": [{"order": "parallel spins", "energy_meV_per_magnetic_atom": 0}, {"order": "spins opposed in half of the Mn–Mn pairs at 5.08 Å and none at 5.17 Å", "energy_meV_per_magnetic_atom": 0.5}, {"order": "spins opposed in 3/4 of the Mn–Mn pairs at 5.08 Å and half at 5.17 Å", "energy_meV_per_magnetic_atom": 1.1}, {"order": "spins opposed in half of the Mn–Mn pairs at 5.08 Å and half at 5.17 Å", "energy_meV_per_magnetic_atom": 1.2}, {"order": "spins opposed in all of the Mn–Mn pairs at 5.08 Å and half at 5.17 Å", "energy_meV_per_magnetic_atom": 1.4}]}, "structure": {"cell": {"a": 5.079, "b": 9.017, "c": 5.079, "beta": 108.01}, "sites": [["Li", "2a", 0, 0, 0], ["Li", "2a", 0, 0.3158, 0], ["Li", "2a", 0, 0.6671, 0], ["Li", "2b", 0, 0.1653, 0.5], ["Mn", "2b", 0, 0.8331, 0.5], ["Ta", "2b", 0, 0.5024, 0.5], ["O", "4c", 0.2378, 0.4877, 0.2601], ["O", "4c", 0.2314, 0.6554, 0.7375], ["O", "4c", 0.2438, 0.8395, 0.2802]], "relaxed_in": "r²SCAN+U (U = 1.7 eV on Mn)", "starting_structure": "a calculated one from the Open Quantum Materials Database"}, "ground_state": {"method": "r²SCAN+U", "program": "dft", "energy_above_hull_meV_per_atom": 32}, "notes_on_the_results": {"notes": ["By their coarse meshes of k-points, the list's energies can be several meV off.", "The magnetic order is undecided, since the lowest states are too close to rank with confidence. One of them has opposed spins and no net moment, and the values are for another.", "This is the lowest state found from seven collinear starts. The list's distances and energies, per Mn, are from rougher runs with fewer k-points, on the structure relaxed from parallel spins. With the full k-points, and relaxed only where that promised a gain, the best other state lies 0.5 meV per Mn higher. The gap depends on the order: in r²SCAN+U and on the same k-points, another state, with opposed spins and no net moment, has a gap that is 0.23 eV wider. In the rougher runs, an opposed order at +1.2 meV per Mn has a gap in r²SCAN+U that is 0.29 eV wider than parallel spins'. The list leaves out further states, from +1.3 up.", "The electrons with a U may settle in several states, and this is the lowest that a search found in this cell."]}}